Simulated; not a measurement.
{"formula": "Pd2Pt2P", "space_group": "Ccc2", "property": "Bader charges", "method": {"name": "r²SCAN, with Bader's analysis of the density", "program": "our DFT code", "known_error": "In our tests on over 100 crystals, our DFT code's and VASP's mean charges of an element differed by 0.01 e in the median, and by about 0.3 e at most, in perchlorates, where our DFT code's match a calculation with all the electrons."}, "notes": ["A Bader charge is not an oxidation state: in a salt it's usually smaller, and in an alloy it also counts how the atoms share the space.", "Our own script averages the atoms' charges, and gives any maximum of the density on a bond between two like atoms of a non-metal or metalloid to those atoms.", "Electrons between the atoms, as in an electride, count as an atom's unless the density has a maximum there.", "The values leave out spin–orbit coupling."], "values": {"mean_charges_e": {"Pd": 0.06, "Pt": -0.19, "P": 0.25}, "mean_basin_volumes_Å3": {"Pd": 14.7, "Pt": 16.8, "P": 11.0}}, "structure": {"cell": {"a": 7.188, "b": 7.396, "c": 5.571}, "sites": [["Pd", "8d", 0.1852, 0.0447, 0], ["Pt", "8d", 0.0417, 0.3158, 0.3047], ["P", "4c", 0.25, 0.25, 0.6378]], "relaxed_in": "r²SCAN", "starting_structure": "a calculated one from the Alexandria database"}, "ground_state": {"method": "r²SCAN", "program": "our DFT code", "energy_above_hull_meV_per_atom": 25, "magnetic_order": "none"}, "run_times": {"this_property": ["Our DFT code, r²SCAN single point with Bader charges (10 atoms, 600 k-points): 59 s on 4 vCPUs (AMD EPYC)."]}}